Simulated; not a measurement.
{"formula": "SeS2", "space_group": "C2", "property": "Raman spectrum", "method": {"name": "harmonic modes at Γ, from force constants by displacements in r²SCAN+rVV10, and Born charges and Raman tensors by perturbation theory in r²SCAN, with Placzek's formula for a powder's areas at 532 nm and 300 K, off resonance", "program": "The DFT code, with our own scripts for the modes, their symmetries and their areas", "known_error": "In our tests on 40 insulators, half of 110 measured Raman lines were met within 1.4%, and nine in ten within 7%; the line of largest area was the one that is measured strongest in 8 of 10 crystals (whose spectra we took from memory), and no efficiency was set against a measured one."}, "notes": ["Strongest means of largest area. Widths aren't calculated, and a narrow line may stand taller.", "Only a few kinds of bond are examined in naming a mode's motion, so it may also stretch others.", "Polar modes are given at their transverse frequencies, with only the Raman area that is scattered within about 15 cm⁻¹ of those. Their longitudinal and oblique waves scatter at other frequencies, and are left out of the lines, the total and the shares.", "Stability away from Γ wasn't calculated.", "The remaining notes are on the crystal's structure and ground state.", "The gap in r²SCAN+rVV10 is typically 20 to 30% too narrow, by our tests."], "caution": "Some of these results are doubtful; see the notes after them.", "values": {"lines_allowed_by_symmetry": 6, "strongest_line_cm-1": 367, "strongest_line_percent_of_area": 41, "strongest_line_efficiency_1e-9_per_cm_per_sr": 4500, "total_efficiency_1e-9_per_cm_per_sr": 11000, "lines": [{"frequency_cm-1": 122, "symmetry": "B", "area_percent_of_strongest": 7, "kinetic_energy_and_motion": "S 66%, Se 34%"}, {"frequency_cm-1": 207, "symmetry": "A", "area_percent_of_strongest": 55, "kinetic_energy_and_motion": "S 69%, Se 31%"}, {"frequency_cm-1": 216, "symmetry": "B", "area_percent_of_strongest": 10, "kinetic_energy_and_motion": "S 81%, Se 19%"}, {"frequency_cm-1": 300, "symmetry": "B", "area_percent_of_strongest": 33, "kinetic_energy_and_motion": "S 63%, Se 37%"}, {"frequency_cm-1": 367, "symmetry": "A", "area_percent_of_strongest": 100, "kinetic_energy_and_motion": "S 88%"}, {"frequency_cm-1": 438, "symmetry": "A", "area_percent_of_strongest": 36, "kinetic_energy_and_motion": "S 98%; stretches S–S"}], "optical_modes_by_where_symmetry_allows_them": {"Raman and infrared": "3A + 3B"}, "mean_electronic_permittivity": 6.53}, "structure": {"cell": {"a": 7.698, "b": 4.287, "c": 4.612, "beta": 90.78}, "sites": [["Se", "2a", 0, 0, 0], ["S", "4c", 0.0955, 0.3271, 0.3458]], "relaxed_in": "r²SCAN+rVV10", "starting_structure": "a calculated one from the Alexandria database"}, "ground_state": {"method": "r²SCAN+rVV10", "program": "dft", "energy_above_hull_meV_per_atom": 49, "magnetic_order": "none"}, "notes_on_the_results": {"notes": ["In the vibration at 367 cm⁻¹, with the largest move of an atom taken as 0.1 Å, the first-order changes of length include +0.04 Å for S–S (2.06 Å long) and −0.12 Å for Se–S (2.24 Å long).", "With a least direct gap of only 2.01 eV in r²SCAN+rVV10, the Raman strengths are rough, and in our test a gap of 1.2 eV gave ZnO the wrong strongest line. They grow fast as a gap narrows, so any error in the gap shows in them, and a laser of 2.33 eV that is near the real gap, or above it, gives other strengths, by resonance."]}, "run_times": {"this_property": ["r²SCAN+rVV10 finite-difference Γ-point phonons with their ground state (3 atoms, 200 k-points): 17 s on 16 vCPUs (AMD EPYC).", "r²SCAN DFPT permittivity and Born charges with their ground state (3 atoms, 200 k-points, further k-points of its own for the field's response): 39 s on 4 vCPUs (AMD EPYC).", "r²SCAN DFPT Raman tensors and χ⁽²⁾ with their ground state (3 atoms, 180 k-points, 648-point k-mesh for the density and further k-points of its own for the field's response): 37 s on 16 vCPUs (AMD EPYC).", "Together these used 17 vCPU-minutes."]}}